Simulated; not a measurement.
{"formula": "Mg3In2Cl8", "space_group": "C2/m", "property": "relaxed structure and formation energy", "method": {"name": "r²SCAN+rVV10", "program": "dft", "known_error": "On layered crystals in our tests, it missed measured formation enthalpies by 0.08 eV per atom and volumes by 1.9% on average. Its competing phases and elements may have used any of our builds. Put on one zero, their energies agreed within 0.13 meV per atom in nine of ten, but about one magnetic run in fifty ended in another state."}, "notes": ["A learned potential took the relaxation's first steps, and DFT finished it. No distortion of lower symmetry was looked for, except any that an order of spins or orbitals brings, so the crystal may be unstable against one.", "The hull is built from a list of measured and predicted phases of these elements, in the same method. Most of those were relaxed by a learned potential and then loosely by DFT, which in a few left the potential's cell as it was.", "A label such as Mg1 counts that element's sites, in the structure's order.", "The formation energy is relative to hcp Mg, fcc In and Cl₂ molecules.", "Our list of phases has no other structure of this formula, so none was compared.", "The gap of a halide in r²SCAN+rVV10 is typically 25 to 35% too narrow, by our tests."], "structure": {"cell": {"a": 15.491, "b": 7.372, "c": 6.389, "beta": 106.87}, "sites": [["Mg", "2a", 0, 0, 0], ["Mg", "4h", 0, 0.2567, 0.5], ["In", "4i", 0.2787, 0, 0.8439], ["Cl", "4i", 0.0927, 0, 0.3962], ["Cl", "4i", 0.399, 0, 0.5586], ["Cl", "8j", 0.0915, 0.2362, 0.8895]], "relaxed_in": "r²SCAN+rVV10", "before_relaxation": {"source": "a calculated one from the Alexandria database", "space_group": "C2/m", "cell": {"a": 15.64, "b": 7.575, "c": 6.522, "beta": 107.28}, "sites": [["Mg", "2a", 0, 0, 0], ["Mg", "4h", 0, 0.2563, 0.5], ["In", "4i", 0.2803, 0, 0.841], ["Cl", "4i", 0.0918, 0, 0.3962], ["Cl", "4i", 0.4006, 0, 0.555], ["Cl", "8j", 0.0922, 0.2304, 0.8869]]}}, "values": {"formation_energy_eV_per_atom": -1.818, "energy_above_hull_meV_per_atom": 38, "cohesive_energy_eV_per_atom": 3.45, "band_gap_eV": 3.71, "gap_is_direct": false, "least_direct_gap_eV": 3.92, "density_g_per_cm3": 2.79, "volume_Å3_per_atom": 26.86, "magnetic_order": "none", "dimensions_of_bonding": 2, "is_polar": false, "nearest_neighbours_Å": {"Mg–Cl": 2.47, "In–Cl": 2.96}, "neighbours": {"Mg1": "6 Cl (4 at 2.47 and 2 at 2.52 Å) [MgCl₆ octahedron, angles 85 to 95°]", "Mg2": "6 Cl (2 at 2.48, 2 at 2.49 and 2 at 2.58 Å) [MgCl₆ octahedron, angles 84 to 95°]", "In": "6 Cl (3 at 2.96, 1 at 3.42 and 2 at 3.47 Å)", "Cl1": "3 Mg (1 at 2.52 and 2 at 2.58 Å) and 1 In at 3.42 Å", "Cl2": "2 Mg at 2.48 Å (93° apart) and 1 In at 2.96 Å", "Cl3": "2 Mg at 2.47 and 2.49 Å (97° apart) and 2 In at 2.96 and 3.47 Å"}, "shortest_distances_of_other_pairs_Å": {"Mg–Mg": 3.59}, "lowest_mixture_of_other_formulas": [{"formula": "MgInCl3", "space_group": "Pnma", "share_of_atoms": 0.769, "formation_energy_eV_per_atom": -1.744, "structure_is_by_analogy": true}, {"formula": "MgCl2", "space_group": "R-3m", "share_of_atoms": 0.231, "formation_energy_eV_per_atom": -2.229, "structure_is_from": "the Materials Project"}], "energy_above_that_mixture_meV_per_atom": 38}, "notes_on_the_results": {"notes": ["Through its 6 Cl, Mg1 shares edges with 4 Mg and 2 In, and corners with 6 In. Through its 6 Cl, Mg2 shares edges with 4 Mg and 2 In, and corners with 4 In. Through its 6 Cl, In shares edges with 3 Mg and 2 In, and corners with 7 Mg.", "The strongest bonds, judged by their lengths, form layers, and the shortest contact between those is In–Cl at 3.42 Å.", "The relaxed crystal is itself among the listed phases, one from Alexandria.", "No moments survive from a start with parallel spins.", "The band gap is indirect, from the zone-boundary point k = (1, 0, 0) to a point near k = (0.83, 0.36, −0.44). The least direct gap lies at a point near k = (0.78, 0.43, −0.37). Here k is in the reciprocal axes of the conventional cell."]}, "run_times": {"relaxation_and_ground_state": ["The learned potential PET-MAD, first guess at the structure, which DFT may not use (13 atoms): 10 s on 4 vCPUs (AMD EPYC).", "r²SCAN+rVV10 single point (13 atoms, 30 k-points, spin-polarised): 15 s on 4 vCPUs (Intel Xeon).", "r²SCAN+rVV10 relaxation, 2 runs (13 atoms): 12 s (30 k-points, 8 steps) and 16 s (120 k-points, 2 steps) on 16 vCPUs (Intel Xeon).", "r²SCAN+rVV10 single point with band energies, 3 runs (13 atoms, 30 k-points): from 5 s (bands at 45 k-points) to 12 s (bands at 43 k-points) on 16 vCPUs, summing to 27 s.", "Together these used 16 vCPU-minutes."]}}